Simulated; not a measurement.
{"subject": "Diffusion of one P adatom on fcc Co(111)", "series": ["Adatoms on fcc Co(111), in which the adatom changes", "P adatoms on metals' close-packed faces, in which the substrate's metal changes"], "substrate": "The cell has Co₆₄ and one adatom, in 10.06 × 10.06 Å at 60°, and is 21.9 Å high. It was cut from the fcc crystal (a = 3.557 Å in RPBE), with close-packed rows along x, and its lowest 32 atoms are held. In RPBE the slab's moments of over 0.3 μB are all parallel. The clean slab was relaxed in each semilocal method, also from one random shake, which found nothing lower by over 0.02 eV. No other reconstruction was tried, whatever the real face does.", "method": {"RPBE": "Plane-wave PAW in the DFT code, with a cutoff of 420 eV (the middle of a smooth one), 3 × 3 k-points centred on Γ, Gaussian smearing of 0.15 eV extrapolated to zero, and a dipole correction. Spin is collinear, with a free moment. Each site and saddle is converged to 0.03 eV/Å on DFT's own forces, and each saddle's DFT curvature along its path is negative or nearly zero, unless a doubt says otherwise. Forces had an SCF tolerance of 1e-6 eV an atom, which is looser than the default. Each energy had the default, and the program's search for lower electronic states. In a magnetic slab that search keeps the order of the slab's moments.", "r²SCAN+rVV10": "Converged in the same way at its own lattice constant (-1.5%), with a cutoff of 510 eV. Its points began at RPBE's, and it had no search of its own for other sites or paths.", "search": "The learned potential PET-OMat-S v1.0.0, corrected to this case's 11 RPBE points, proposed the structures. From 6 unlike places it found 2 sites and traced 1 path between sites. Exchange with the surface's atoms isn't covered. Every energy here is DFT's, but which sites a saddle joins, and the stability of each point in other directions, rest on that corrected potential.", "left_out": "The energies have no zero-point or thermal part, and no spin–orbit coupling. The cell is neutral, and the surface has no defects but those named."}, "known_errors": ["Against 87 measured barriers on flat faces, mostly of metals, r²SCAN+rVV10's median error is 26% (0.08 eV), more often too high than too low, which misses our mark of 20%. Between cases that share an adatom or a substrate and differ by over 0.1 eV, it has the right order in 169 of 186 pairs, with a mean error of 47% of the mean difference. The measurements have errors too, and those of different laboratories sometimes differ severalfold. On the 67 that all three have, the median errors are 25% in r²SCAN+rVV10, 26% in PBEsol and 19% in RPBE.", "Against 26 measured adsorption energies of metal atoms, nearly all on metals, r²SCAN+rVV10's median error is 26% (0.53 eV; always guessing the measured median gives 15%), and it binds too strongly in 21. That misses our mark of 10%.", "A harder search from other starts, begun on another potential, was made for 24 random cases of this sort. It changed none of 31 barriers by over 0.03 eV, and 2 more had a value in only one of the searches. Rearranged structures are only met by chance, and it met one over 0.1 eV below the usual search's lowest in 1 of those cases. In one its lowest site was 1.6 eV (20%) higher.", "In 15 random cases on flat metals, two more layers with a finer k-mesh and more vacuum changed barriers by a mean of 0.01 eV (2% of their mean size) and at most 0.03 eV, and adsorption energies by a mean of 0.04 eV (1% or less of their mean size) and at most 0.14 eV. In 1 case the larger cell gave no barrier. In one more the two cells' lowest sites were unlike structures, 2.8 eV apart.", "In 11 random cases on flat metals, a wider cell changed barriers by a mean of 0.01 eV (3% of their mean size) and at most 0.07 eV, and adsorption energies by a mean of 0.04 eV (1% of their mean size) and at most 0.11 eV. In one more the two cells' lowest sites were unlike structures, 1.1 eV apart."], "meanings": "An adsorption energy is from the clean slab and the free atom, and is negative where the atom binds. A barrier for hopping is the highest saddle on the lowest route that was found from the adatom's lowest site to a copy of it, less that site's energy. A structure counts as rearranged, and not as a site, if an atom of the slab has left its place, or if the adatom lies over 2 Å below where it would touch the slab from above (by covalent radii).", "doubts": ["Some of these results are doubtful; see the notes after them."], "energies_eV": {"barrier for hopping, in the easiest direction": {"RPBE": 0.105, "r²SCAN+rVV10": 0.146}, "adsorption energy": {"RPBE": -4.28, "r²SCAN+rVV10": -4.94}}, "rates_per_second": {"about": "At 25, 100, 250 and 400 °C, for crossing one copy of that saddle from the site that its barrier counts from, by transition-state theory with no tunnelling or recrossing. Every method takes RPBE's prefactors, which treat the adatom alone, on a held slab, as a quantum harmonic oscillator. The prefactors haven't been checked against measurements, and an error of 0.1 eV in a barrier changes a rate 49-fold at 25 °C and 5.6-fold at 400 °C.", "hopping, in the easiest direction": {"prefactor": "3.5e12, 3.5e12, 3.5e12, 3.5e12 (from vibrations of 5.0, 5.1 and 10.2 THz at the site, and 7.4 and 10.1 THz across the saddle)", "RPBE": "5.9e10, 1.3e11, 3.4e11, 5.7e11", "r²SCAN+rVV10": "1.2e10, 3.7e10, 1.4e11, 2.8e11"}}, "routes_in_RPBE": {"barrier for hopping, in the easiest direction": "Routes of this height span the whole plane. On the corrected potential one of them has 2 moves, of 1.5 and 1.5 Å, and advances by (-1.3, 2.2) Å."}, "sites_and_saddles_in_RPBE": {"lowest site": {"place": "an fcc hollow (above no atom of the second layer)", "nearest_neighbours_A": "3 Co at 2.20", "height_over_the_clean_slab's_outermost_atom_A": 1.69, "most_displaced_atom_of_the_slab": "Co, by 0.07 Å", "adatom's_Bader_charge_e": -0.29, "adatom's_Hirshfeld_moment_muB_along_the_top_layer's": -0.08, "change_in_the_work_function_eV": 0.12, "atoms_around_the_adatom_A": "P 0.00 0.00 0.00; Co -1.28 -0.74 -1.63; Co 0.00 1.48 -1.63; Co 1.29 -0.74 -1.63; Co -2.52 1.46 -1.67; Co 0.00 -2.91 -1.67; Co 2.52 1.46 -1.67; Co -1.26 0.72 -3.64; Co 0.00 -1.45 -3.64; Co 1.26 0.72 -3.64; Co -3.77 -0.73 -1.69; Co -1.26 3.63 -1.69; Co -2.51 -2.90 -1.69; Co 1.26 3.63 -1.69; Co 2.52 -2.90 -1.69"}, "saddle of the hop": {"energy_over_the_lowest_site_eV": 0.105, "place": "a bridge", "nearest_neighbours_A": "2 Co at 2.14", "height_over_the_clean_slab's_outermost_atom_A": 1.63, "most_displaced_atom_of_the_slab": "Co, by 0.13 Å", "adatom's_Bader_charge_e": -0.32, "adatom's_Hirshfeld_moment_muB_along_the_top_layer's": -0.06, "change_in_the_work_function_eV": 0.1, "adatom's_rough_share_of_the_motion_along_the_path": 0.93, "atoms_around_the_adatom_A": "P 0.00 0.00 0.00; Co 0.64 -1.23 -1.63; Co -0.75 1.17 -1.63; Co 1.80 1.04 -1.54; Co -1.86 -1.07 -1.53; Co 0.58 0.34 -3.59; Co 0.59 3.26 -1.64; Co 3.12 -1.12 -1.64; Co -3.21 1.07 -1.64; Co -0.67 -3.32 -1.64; Co -0.68 -1.84 -3.60; Co -1.93 0.33 -3.60; Co -1.94 3.26 -1.65; Co 1.86 -3.31 -1.65"}, "other site 1": {"energy_over_the_lowest_site_eV": 0.009, "place": "an hcp hollow (above an atom of the second layer)", "nearest_neighbours_A": "3 Co at 2.19", "height_over_the_clean_slab's_outermost_atom_A": 1.62, "most_displaced_atom_of_the_slab": "Co, by 0.08 Å", "adatom's_Bader_charge_e": -0.28, "adatom's_Hirshfeld_moment_muB_along_the_top_layer's": -0.1, "change_in_the_work_function_eV": 0.11, "atoms_around_the_adatom_A": "P 0.00 0.00 0.00; Co -1.32 0.76 -1.58; Co 1.32 0.76 -1.58; Co 0.00 -1.52 -1.58; Co 0.00 2.91 -1.61; Co -2.52 -1.46 -1.61; Co 2.52 -1.46 -1.61; Co 0.00 0.00 -3.57; Co -2.52 2.91 -1.63; Co -3.78 0.73 -1.63; Co -1.26 -3.64 -1.63; Co 2.52 2.91 -1.63; Co 1.26 -3.64 -1.63; Co 3.78 0.73 -1.63"}}, "clean_surface": {"work_function_eV": {"RPBE": 4.82, "r²SCAN+rVV10": 5.2}, "top_layer's_d_band_centre_from_the_Fermi_level_eV": {"RPBE": {"Co": -1.34}}, "largest_Hirshfeld_moment_of_an_atom_muB": {"RPBE": 1.76, "r²SCAN+rVV10": 1.86}}, "free_atom": {"moment_muB": {"RPBE": 3.0, "r²SCAN+rVV10": 3.0}}, "notes_on_the_results": {"doubts": ["For the lowest site and saddle of the hop, the program warned in r²SCAN+rVV10 that it couldn't confirm the electronic state as the lowest."]}, "run_times": ["r²SCAN+rVV10 relaxation of a bulk metal in the DFT code (1 atoms): 13 s on 8 vCPUs (AMD EPYC).", "r²SCAN+rVV10 relaxation of a clean slab (64 atoms): 470 s on 16 vCPUs (AMD EPYC).", "RPBE relaxation of a bulk metal in the DFT code (1 atoms): 6 s on 8 vCPUs (AMD EPYC).", "RPBE relaxation of a clean slab, 2 runs (64 atoms): 52 to 285 s each on 16 vCPUs (Intel Xeon).", "search for sites and paths on the learned potential PET-OMat-S v1.0.0 (65 atoms): 74 s on 8 vCPUs (AMD EPYC).", "RPBE single points that steer the search in the DFT code, 2 runs (65 atoms): 12 to 17 s each on one H100.", "search for sites and paths on the learned potential PET-OMat-S v1.0.0, corrected to the DFT points so far, 4 runs (65 atoms): 55 to 70 s each on 8 vCPUs (Intel Xeon).", "RPBE points that settle a minimum, and its search for lower states, in the DFT code, 2 runs (65 atoms): 34 to 39 s each on one H100.", "RPBE points that settle a saddle, and its search for lower states, in the DFT code (65 atoms): 40 s on one H100.", "RPBE single point of a clean slab, with the search for lower states, in the DFT code (64 atoms): 154 s on 16 vCPUs (AMD EPYC).", "RPBE states of a free atom in the DFT code (1 atoms): 13 s on 8 vCPUs (AMD EPYC).", "RPBE single points for the adatom's vibrations in the DFT code, 2 runs (65 atoms): 23 to 24 s each on one H100.", "r²SCAN+rVV10 single point of a clean slab, with the search for lower states, in the DFT code (64 atoms): 532 s on 16 vCPUs (Intel Xeon).", "r²SCAN+rVV10 states of a free atom in the DFT code (1 atoms): 63 s on 8 vCPUs (AMD EPYC).", "r²SCAN+rVV10 points that settle a saddle, and its search for lower states, in the DFT code (65 atoms): 57 s on one H100.", "r²SCAN+rVV10 points that settle a minimum, and its search for lower states, in the DFT code, 2 runs (65 atoms): 41 to 49 s each on one H100."]}